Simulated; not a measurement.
{"formula": "Cd5Se4S", "space_group": "P3m1", "property": "piezoelectric response", "method": {"name": "r²SCAN+rVV10, from the Berry phases and stresses of strained cells, the Born charges and the vibrations at Γ, at 0 K, with the response to a field in r²SCAN", "program": "dft", "known_error": "In our tests of r²SCAN on three crystals like wurtzite, d₃₃ was 2 to 20% from the measured one, and a soft crystal's coefficients, or those whose electrons' and atoms' parts largely cancel, can be much further off."}, "notes": ["The coefficients are the independent ones of one domain, in Voigt's notation, with x along a and y in the plane of a and b. e is for a held strain, and d for a free crystal. Both change sign in the inverted crystal."], "caution": "Some of these results are doubtful; see the notes after them.", "structure": {"cell": {"a": 4.281, "c": 34.916}, "sites": [["Cd", "1a", 0, 0, 0], ["Cd", "1a", 0, 0, 0.1952], ["Cd", "1a", 0, 0, 0.3902], ["Cd", "1a", 0, 0, 0.5934], ["Cd", "1a", 0, 0, 0.7966], ["Cd", "1b", "1/3", "2/3", 0.0934], ["Cd", "1b", "1/3", "2/3", 0.2885], ["Cd", "1b", "1/3", "2/3", 0.4918], ["Cd", "1b", "1/3", "2/3", 0.695], ["Cd", "1b", "1/3", "2/3", 0.8983], ["Se", "1a", 0, 0, 0.1193], ["Se", "1a", 0, 0, 0.3145], ["Se", "1a", 0, 0, 0.5177], ["Se", "1a", 0, 0, 0.7209], ["Se", "1a", 0, 0, 0.9241], ["Se", "1b", "1/3", "2/3", 0.4161], ["Se", "1b", "1/3", "2/3", 0.6193], ["Se", "1b", "1/3", "2/3", 0.8225], ["S", "1b", "1/3", "2/3", 0.0207], ["S", "1b", "1/3", "2/3", 0.2159]], "relaxed_in": "r²SCAN+rVV10", "starting_structure": "a calculated one from the Alexandria database"}, "values": {"largest_longitudinal_e_C_per_m2": 0.37, "largest_longitudinal_d_pC_per_N": 8.7, "largest_shear_d_pC_per_N": 13.5, "size_of_hydrostatic_d_pC_per_N": 0.3, "largest_longitudinal_g_mV_m_per_N": 94.5, "largest_thickness_coupling_k2_percent": 1.8, "largest_shear_thickness_coupling_k2_percent": 3.9, "largest_clamped_film_e31f_C_per_m2": 0.37, "largest_harvesting_figure_GPa": 1.6, "e_C_per_m2": {"e15": 0.16, "e22": -0.02, "e31": 0.2, "e33": -0.37}, "d_pC_per_N": {"d15": 13.2, "d22": -0.8, "d31": 4.5, "d33": -8.7}, "elastic_constants_GPa": {"C11": 75.3, "C12": 48.4, "C13": 41.7, "C33": 85.6, "C44": 12.2, "C14": -0.3}}, "ground_state": {"method": "r²SCAN+rVV10", "program": "dft", "energy_above_hull_meV_per_atom": 5, "magnetic_order": "none"}, "notes_on_the_results": {"notes": ["The longitudinal e is largest in size along c, at −0.37 C/m². Of that, +0.69 comes from the electrons with the atoms held, and −1.06 from the atoms' shifts, to which the vibration at 170 cm⁻¹ (61% Se and 38% Cd, by kinetic energy) gives −0.94.", "A plate's most nearly longitudinal thickness vibration has a coupling k² of up to 1.8%, with the plate's normal along c. Along it, the static permittivity with the cell held is 9.8, and the stiffness against stretching is 86 GPa. A shear thickness vibration's k² is up to 3.9%, with the normal along (x, y, z) = (0.00, −0.53, 0.85). Its motion is along (x, y, z) = (0.00, 0.90, 0.44), with an e of 0.24 C/m² in size and a stiffness at zero field of 17.3 GPa. The static permittivity along that normal is 9.7.", "In a film that its substrate holds in the plane, the transverse coefficient e₃₁,f, which is the charge on its faces for a stretch in the plane, is up to 0.37 C/m² in size, with the film's normal along c. With that normal, e₃₁,f is +0.37 C/m² for any stretch in the plane. Of the +0.37, −0.67 comes from the electrons with the atoms held, and +1.04 from the atoms' shifts, to which the vibration at 170 cm⁻¹ (61% Se and 38% Cd, by kinetic energy) gives +0.96. The harvesting figure e₃₁,f²/ε is up to 1.6 GPa, with the normal along c, where the film's relative permittivity is 10.0.", "In size, the largest longitudinal d is 8.7 pC/N, along c. The largest voltage coefficient g of a plate with electrodes on its faces, which is d over the free crystal's permittivity, both along its normal, is 94.5 mV m/N, along c. The largest shear coefficient of any cut is 13.5 pC/N in size, with the field along (x, y, z) = (0.00, −0.51, 0.86), and the shear in a plane that contains the field. The hydrostatic coefficient, which is the polarisation that an equal pressure on all sides gives, is 0.3 pC/N in size. For a field along the polar axis, in whichever sense gives the larger result, the least of the three principal strain coefficients is −4.5 pC/N.", "The lowest vibration at Γ, at 14 cm⁻¹, is too near zero to tell whether the crystal would distort.", "The remaining notes are on the crystal's structure and ground state.", "At its size, the gap in r²SCAN+rVV10 is typically 20 to 40% too narrow, by our tests, and can be under half the real one."]}, "run_times": {"this_property": ["r²SCAN+rVV10 finite-difference Γ-point phonons with their ground state (20 atoms, 64 k-points): 7.1 min on 16 vCPUs (AMD EPYC).", "r²SCAN DFPT permittivity and Born charges with their ground state (20 atoms, 64 k-points, 200-point k-mesh for the density and further k-points of its own for the field's response): 5.2 min on 16 vCPUs (Intel Xeon).", "r²SCAN+rVV10 single point with Berry-phase polarisation (20 atoms, 64 k-points): 38 s on 4 vCPUs (AMD EPYC).", "r²SCAN+rVV10 single point with Berry-phase polarisation, 4 runs (20 atoms, 64 k-points): 23 to 26 s each on 16 vCPUs (AMD EPYC), summing to 99 s.", "Together these used 3.8 vCPU-hours."]}}